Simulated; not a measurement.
{"formula": "CaAuAl", "space_group": "Pnma", "property": "barrier to an atom's migration", "of": {"atom": "Al", "mechanism": "interstitial", "path": "the easiest"}, "method": {"name": "r²SCAN in a supercell, on paths from nudged elastic bands in the learned potential PET-MAD", "program": "The DFT code, with UPET 0.3.1 and ASE 3.30 for the paths", "known_error": ""}, "notes": ["The barrier is the least energy, above the lowest form of one isolated interstitial, at which the hops that were found join into an endless path. The energy to make the interstitial, its binding to other defects, and zero-point motion are left out.", "The supercell has 48 atoms and repeats every 10.6 Å, with the crystal's lattice held. The interstitial is neutral, since the crystal is a metal.", "The potential's own figures and the hops' lengths come from structures that the learned potential PET-MAD relaxed and DFT didn't. The potential was trained on r²SCAN.", "The search follows a limited number of forms and hops, and can miss a lower path.", "Fixed settings of the search for hops, unless a run says otherwise: BFGS relaxes the defect's forms to 0.015 eV/Å or for 150 steps, whichever comes first. Each hop is first relaxed halfway along, in up to 5 of the roomiest ways past the atoms in between. Only hops that may bear on a barrier, and a few more, get a band, by one of those ways. Another way gets one only if its middle lies below that band's top, so a lower way can be missed. A band starts with 5 to 9 images between its ends, and has springs of 1 eV/Å² and the improved tangent. FIRE moves it to 0.3 eV/Å or for 25 steps, and then, with its top image climbing and looser limits for the others, to 0.04 eV/Å or for 80 steps. A band that passes a resting place is split there. A top image that hasn't settled is then moved on its own, by BFGS. A hop is given up if its ends relax to other places, if over 0.12 eV/Å is left on its top image, or if an atom jumps over 2.2 Å between images. In a larger cell BFGS relaxes each form and saddle to 0.01 eV/Å or for 110 steps, with a saddle kept from moving along its unstable mode, or along its band if none is found. It counts as lost there if its fastest atom's distance to one of its 4 nearest neighbours changes by over 0.3 Å. Any band still running 120 minutes into the search is stopped, and so is any relaxation at 180 minutes.", "Fixed settings of the denser bands in PET-MAD: up to 12 hops that still have no saddle, and may decide the easiest path or the barrier that was asked for, get such bands from two starts, and keep the lower. Those have 7 to 35 images between their ends, whatever number the run has set, and springs of 5 eV/Å². FIRE moves them whole for up to 250 steps, and only then do their top images climb, by BFGS. They are given up 220 minutes into the search, and in this potential the search's other two limits on time are 180 minutes longer than usual.", "Fixed settings of DFT's correction of a hop: it takes up to 10 quasi-Newton steps, which start from the potential's force constants and move no atom over 0.2 Å. They end once the next is predicted to change the energy by under 0.02 eV, or 0.06 after the last that is allowed, and that change is added. A saddle whose first forces reach 0.15 eV/Å (rms) is also tested by a step off it, if any step is left.", "The values leave out spin–orbit coupling."], "caution": "Some of these results are doubtful; see the notes after them.", "structure": {"cell": {"a": 7.286, "b": 4.511, "c": 7.758}, "sites": [["Ca", "4c", 0.0164, 0.25, 0.1808], ["Au", "4c", 0.2909, 0.25, 0.8839], ["Al", "4c", 0.1513, 0.25, 0.5662]], "relaxed_in": "r²SCAN", "starting_structure": "a calculated one from the Materials Project"}, "values": {"barrier_eV": 0.77, "path_crosses_the_crystal": "along b", "hops_calculated_in_DFT": [{"between": "form A and form A", "atoms_move_by_Å": [4.78, 1.8], "saddle_above_the_lowest_form_eV": 0.77}, {"between": "form A and form A", "length_Å": 3.95, "direction": "in the ac plane", "saddle_above_the_lowest_form_eV": 0.83}, {"between": "form A and form B", "atoms_move_by_Å": [2.51, 1.8], "saddle_above_the_lowest_form_eV": 1.03}, {"between": "form B and form B", "length_Å": 4.91, "saddle_above_the_lowest_form_eV": 1.04}], "energy_above_the_lowest_form_eV": {"the form that turned up along a path": 0.0, "form A": 0.19}, "neighbours_of_the_atom_that_moves_farthest": {"at_the_limiting_saddle": "1 Au at 2.37 Å and 2 Al at 2.42 to 2.63 Å", "nearest_other_atom_there": "Ca at 2.77 Å", "nearest_Au_there_had_they_not_moved": "1.71 Å", "nearest_Au_when_it_is_on_its_lattice_site": "4 at 2.65 to 2.70 Å"}, "by_the_learned_potential_alone": {"barrier_without_size_correction_eV": 0.85, "energies_along_the_limiting_hop_without_size_correction_eV": [0.12, 0.29, 0.6, 0.85, 0.84, 0.41, 0.81, 0.78, 0.13], "limiting_hop_bows_by_Å": 0.7}}, "ground_state": {"method": "r²SCAN", "program": "dft", "energy_above_hull_meV_per_atom": 0, "magnetic_order": "none"}, "notes_on_the_results": {"notes": ["As the potential relaxes it in this supercell, without DFT, the interstitial can rest in several forms. The lowest turned up only along one of the paths, and is at (0.21, 0.75, 0.45), with 1 Au at 2.40 Å and 3 Al at 2.60 to 2.68 Å (1 atom of Au has moved 1.9 Å). Form A, which is 0.12 eV higher, is at (0.12, 0.75, 0.15), with 2 Au at 2.43 to 2.80 Å and 1 Al at 2.47 Å. Form B, which is 0.86 eV higher, is at (0.27, 0.25, 0.19), with 3 Au at 2.46 to 2.65 Å, 3 Al at 2.64 to 3.00 Å and 2 Ca at 2.70 Å.", "The barrier isn't corrected for the strain between the defect and its periodic copies, which is often worth 0.1 eV. The potential's correction, from a cell of 288 atoms (18.8 Å), wasn't applied, since its energies shift there against each other by up to 0.23 eV, which is more than strain would explain, so the cell's size may matter more than usual. With the larger cell's energies, the potential's own barrier would go from 0.85 to 0.64 eV. No elastic band was run there, and its forms and saddles were only relaxed again, so one of them may have turned into another.", "In the potential, and before any correction for the cell's size, the limiting hop has a resting place on the way, 0.45 eV below the saddle.", "On the potential's interstitial and saddle, r²SCAN found forces of 0.07 eV/Å (rms). Relaxing them in r²SCAN moved atoms by up to 0.07 Å. That took 1 step for the interstitial and 1 step for the saddle.", "Of 30 candidate hops, the potential has a finished band for 24. The search dropped 1 of the 30 beforehand, for lying over about 5 eV halfway or for sliding to another resting place. With no correction for the cell's size, it has the limiting hop's top at 0.85 eV. The lowest hops that this calculation left to the potential are one from form A to form B, in which 2 atoms move, but not in step, by 3.37 and 1.80 Å, with its top at 0.93 eV; one from form A to form B, of 2.53 Å, at 1.09 eV; one from form A to form B, of 3.60 Å, at 1.10 eV. Those with no finished band include one from form A to form A, in which 2 atoms move, by 2.95 and 1.80 Å, whose roughly relaxed middle lies at 1.36 eV.", "Joining hops into one network in all three directions takes 1.00 eV, by a calculation that rests partly on structures which only the potential relaxed.", "In the supercell the potential has 0.85 eV for the saddle that limits its own easiest path, and on the same structures, with no atom moved, a second potential, PET-OMat, has 0.77 eV."]}, "run_times": {"this_property": ["The learned potential PET-MAD, relaxations and nudged elastic bands for an interstitial's hops, then single points of the smaller cell in PET-OMat (49 atoms, at least 24 paths, minima and saddles relaxed again with 289 atoms): 49 min on 16 vCPUs (Intel Xeon).", "The learned potential PET-MAD, finite-difference Hessian to precondition DFT's steps, 6 runs (49 atoms): 33 to 39 s each on 4 vCPUs (AMD EPYC), summing to 3.6 min.", "r²SCAN single point, 12 runs (49 atoms, 4×4×4 k-mesh): 69 s to 1.9 min each on 16 vCPUs, summing to 19 min.", "Together these used 18 vCPU-hours."]}}